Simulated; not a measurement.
{"title": "The resistivity that dilute Pd adds to Nb", "method": "Plane-wave PAW DFT in our DFT code, at 570 eV with a Fermi–Dirac smearing of 0.1 eV. In a small cell of 64 sites, r²SCAN relaxed each defect from one or more shaken starts with no symmetry, and the lowest end was searched for lower electronic and magnetic states in each functional but LAK, which is run without spin, and only where r²SCAN finds no moment. A moment that gains under 0.01 eV is dropped. That form, and up to two within 0.2 eV of it, were then relaxed with their symmetry held in a large cell of 216 sites at the crystal's own lattice, which chose between them. The resistivity is that of a lone defect in the infinite metal, to all orders in the large cell's self-consistent potential (on 4×4×4 k-points), and is averaged over its equivalent sites and orientations. One at.% is one defect for each 100 of the crystal's atoms. PBEsol, RPBE and LAK take the same structure, scaled to their own volume of the crystal. It's the cold, dilute limit, with no phonons, clusters or Kondo effect, and with no spin–orbit coupling unless that is named.", "our tests": "In our r²SCAN tests on about ten symmetric defects in six good metals, a denser mesh or a smearing of 0.04 eV changed the resistivity by at most 2%, and a cell of half the size by at most 4% (or 5% for one very weak scatterer). On 28 impurities' places, about twice as many fresh starts of the same kinds found nothing lower by more than about 0.01 eV, but other kinds of start often did. The functionals' spread is no bound on the error. Where H, B, C, N, O, F, P, S, Cl or Ar stands for a host atom, it was also searched from farther off that site. That found a lower form or pair at about one site in five, as their records say. Other guests had that search only in a few roomy hosts. About 600 of the searched sites also had a wider search in VASP, which led to a still lower form or pair at about 4% of them, so some of the rest probably have one too.", "lab check": "This method passed its lab check on elemental metals. The main method differed from the measured residual resistivities of 67 solutes and vacancies, in 12 elemental metals, by 30% on average, where our limit for passing is 35%. The 6 vacancies were off by a factor of 1.6 on average (5 too high), and the 12 solutes in cobalt by a factor of 1.6 on average (11 too low). The worst was a magnetic solute, too low by a factor of 4.9 in r²SCAN, but within a quarter in three other functionals. The main method differed from 6 less certain values, among them Ru's only two, by a factor of 2.3 on average. We found no measurement for Rh, Ir or a compound.", "host": {"formula": "Nb", "structure": "bcc", "space group": "Im-3m (229)", "a, b and c in r²SCAN, Å": [3.304, 3.304, 3.304]}, "defects": [{"defect": "Pd on the Nb site", "the added resistivity in the dilute limit, in µΩ·cm per at.%, as a mean over directions": {"r²SCAN": 2.57, "PBEsol": 2.51, "RPBE": 2.58, "LAK": 2.72}, "the methods' range, as % of their mean": 8, "that resistivity from the small cell, in r²SCAN": {"relaxed": 2.52, "with the host's atoms left on their sites": 2.42}, "the relaxed defect, in r²SCAN": {"nearest atoms' distances from it, Å (and those of their sites in the perfect crystal)": ["8 Nb at 2.87 (2.86)", "6 Nb at 3.29 (3.30)"], "largest move of a host atom, Å": 0.02, "swelling of the crystal at a fixed number of sites, Å³, from the stress": -4.2, "Bader charge, e": -1.38}, "search": {"starts": 1}}], "series": ["The resistivity of Pd in place of an atom in conductors for wiring", "The resistivity of foreign atoms on the Nb site of Nb"], "structures, in r²SCAN": {"crystal": {"primitive vectors, Å": [[-1.6522, 1.6522, 1.6522], [1.6522, -1.6522, 1.6522], [1.6522, 1.6522, -1.6522]], "atoms, Å": ["Nb 0 0 0"], "supercell, in primitive vectors": [[6, 0, 0], [0, 6, 0], [0, 0, 6]]}, "Pd on the Nb site": {"place in the crystal, Å": [0.0, 0.0, 0.0], "nearest atoms, from there": ["Pd 0 0 0", "Nb 1.655 1.655 -1.655", "Nb -1.655 -1.655 1.655", "Nb 1.655 -1.655 1.655", "Nb -1.655 1.655 -1.655", "Nb -1.655 1.655 1.655", "Nb 1.655 1.655 1.655", "Nb 1.655 -1.655 -1.655", "Nb -1.655 -1.655 -1.655", "Nb 3.293 0 0", "Nb -3.293 0 0", "Nb 0 3.293 0", "Nb 0 0 3.293", "Nb 0 -3.293 0", "Nb 0 0 -3.293", "Nb 0 -3.296 3.296", "Nb 0 3.296 -3.296", "Nb -3.296 0 3.296", "Nb 3.296 3.296 0", "Nb 3.296 0 3.296", "Nb -3.296 3.296 0", "Nb 0 3.296 3.296", "Nb 0 -3.296 -3.296", "Nb 3.296 0 -3.296", "Nb 3.296 -3.296 0", "Nb -3.296 0 -3.296", "Nb -3.296 -3.296 0"]}}, "run_times": ["r²SCAN relaxation of the perfect crystal in our DFT code (1 atoms): 4 s on 8 vCPUs (AMD EPYC).", "r²SCAN relaxations from several starts, without symmetry, in our DFT code (64 atoms): 1,329 s on 16 vCPUs (Intel Xeon).", "r²SCAN search for lower electronic states in our DFT code (64 atoms): 763 s on 16 vCPUs (AMD EPYC).", "PBEsol stresses of the perfect crystal, for its volume, in our DFT code (1 atoms): 7 s on 8 vCPUs (AMD EPYC).", "PBEsol search for lower electronic states in our DFT code (64 atoms): 208 s on 16 vCPUs (AMD EPYC).", "RPBE stresses of the perfect crystal, for its volume, in our DFT code (1 atoms): 7 s on 8 vCPUs (AMD EPYC).", "RPBE search for lower electronic states in our DFT code (64 atoms): 105 s on 16 vCPUs (AMD EPYC 9R45).", "r²SCAN relaxation in our DFT code (216 atoms): 301 s on 16 vCPUs (Intel Xeon 6975P-C).", "r²SCAN residual resistivity in our DFT code, 3 runs (64 to 216 atoms): 80 to 1,110 s each on 16 vCPUs (AMD EPYC 9755, Intel Xeon 6975P-C).", "PBEsol residual resistivity in our DFT code (216 atoms): 324 s on 16 vCPUs (AMD EPYC 9R45).", "RPBE residual resistivity in our DFT code (216 atoms): 599 s on 16 vCPUs (Intel Xeon 6975P-C).", "LAK stresses of the perfect crystal, for its volume, in our DFT code (1 atoms): 10 s on 8 vCPUs (AMD EPYC).", "LAK residual resistivity in our DFT code (216 atoms): 372 s on 16 vCPUs (AMD EPYC 9R45).", "r²SCAN single point on the perfect supercell in our DFT code, 2 runs (64 to 216 atoms): 40 to 60 s each on 16 vCPUs (AMD EPYC, Intel Xeon).", "PBEsol single point on the perfect supercell in our DFT code (216 atoms): 57 s on 16 vCPUs (AMD EPYC).", "RPBE single point on the perfect supercell in our DFT code (216 atoms): 57 s on 16 vCPUs (AMD EPYC).", "r²SCAN stresses of the perfect crystal, for its volume, in our DFT code (1 atoms): 8 s on 8 vCPUs (AMD EPYC)."]}